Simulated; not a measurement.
{"formula": "Hf6Co16Si7", "space_group": "Fm-3m", "property": "surface energy and work function", "of": {"face": "(1 0 0)", "terminations": ["4 Co, with Hf at 0.39 Å beneath it as cut", "4 Co, with Hf4Si3 at 1.35 Å beneath it as cut"]}, "method": {"name": "r²SCAN on a slab", "program": "dft", "known_error": "In our r²SCAN tests on four faces of Fe and Ni, work functions were 0.25 to 1.0 eV too low, and Fe's mean surface energy matched measurement; other magnets' are untested."}, "notes": ["The slab was started in the crystal's magnetic order, and no other was tried at the face.", "The surface stress is rough: in our test on one face of a metal, it went from 0.8 to 1.9 N/m with the mesh and the thickness.", "The moments are sizes, for each element's outermost atoms, however deep those lie. Each is within a sphere whose radius is about 0.4 of its atom's shortest bond, so a change in that bond at the face changes the value by that alone.", "The cut breaks 18.8 Co–Co (2.49 Å), 18.8 Co–Si (2.31 to 2.48 Å), 18.8 Hf–Co (2.74 to 2.79 Å), 6.3 Hf–Hf (3.31 Å) and 6.3 Hf–Si (2.87 Å) bonds per nm², for the two new faces together.", "The slab's two sides differ, so its energy and stress are their means, and any pair of numbers is in the order of the terminations.", "The slab is bare and stoichiometric. A learned potential (PET-OMat) chose its cut and starting positions, from which r²SCAN relaxed it, with its middle held. A reconstruction may have been missed, and no other thickness was tried.", "The values leave out spin–orbit coupling.", "The remaining notes are on the crystal's structure and ground state.", "r²SCAN can give a metal moments that are too large, or that the real one lacks, and can choose the wrong order."], "structure": {"cell": {"a": 11.3}, "sites": [["Hf", "24e", 0.293, 0, 0], ["Co", "32f", 0.1197, 0.1197, 0.1197], ["Co", "32f", 0.3272, 0.3272, 0.3272], ["Si", "4a", 0, 0, 0], ["Si", "24d", 0, 0.25, 0.25]], "relaxed_in": "r²SCAN", "starting_structure": "a calculated one from the Materials Project", "slab": {"atoms": 58, "thickness_A": 11.3, "surface_cell": {"a": 7.99, "b": 7.99, "gamma": 90.0}}}, "values": {"mean_surface_energy_J_per_m2": 2.81, "work_function_eV": [4.06, 4.07], "mean_tensile_surface_stress_averaged_over_directions_N_per_m": 1.2, "outer_atoms_move_out_from_slab_middle_A": [{"Co": 0.0}, {"Co": -0.12}], "moment_within_spheres_of_topmost_atoms_μB": [{"Co": 1.82}, {"Co": 1.34}], "their_moment_within_spheres_in_the_crystal_μB": [{"Co": 1.13}, {"Co": 0.74}]}, "ground_state": {"method": "r²SCAN", "program": "dft", "energy_above_hull_meV_per_atom": 0, "magnetic_order": "antiferromagnetic"}, "notes_on_the_results": {"notes": ["Another cut of this face gives 2.54 J/m², as the mean of its two sides."]}, "run_times": {"this_property": ["The learned potential PET-OMat, first guess at the structure, which DFT may not use (29 atoms): 9 s on 4 vCPUs (AMD EPYC).", "The learned potential PET-OMat, screening and relaxations of candidate slabs, 3 runs (at most 96 atoms): from 33 s (1 face) to 87 s (4 faces) on 16 vCPUs, summing to 3.0 min.", "r²SCAN relaxation in a fixed cell, 5 runs (spin-polarised, cell with vacuum, 6 steps): from 3.1 min (58 atoms, 25 k-points) to 12 min (87 atoms, 20 k-points) on 16 vCPUs (Intel Xeon), summing to 33 min.", "r²SCAN relaxation in a fixed cell (87 atoms, 20 k-points, spin-polarised, cell with vacuum, 6 steps): 30 s on one H100 GPU.", "r²SCAN single point, 7 runs (spin-polarised): from 4.3 min (58 atoms, 49 k-points, cell with vacuum) to 10 min (87 atoms, 35 k-points, cell with vacuum) on 16 vCPUs, summing to 48 min.", "r²SCAN single point, 2 runs (spin-polarised): 11 s (29 atoms, 490 k-points) and 20 s (87 atoms, 35 k-points, cell with vacuum) on one H100 GPU.", "Together these used 22 vCPU-hours and 60 s of an H100.", "These runs were for 6 cuts of its faces together."]}}